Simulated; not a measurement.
{"formula": "C6H8N2O2", "space_group": "P2_1/c", "property": "Bader charges", "method": {"name": "r²SCAN+rVV10, with Bader's analysis of the density", "program": "our DFT code", "known_error": "In our tests on over 100 crystals, our DFT code's and VASP's mean charges of an element differed by 0.01 e in the median, and by about 0.3 e at most, in perchlorates, where our DFT code's match a calculation with all the electrons."}, "notes": ["Sites are numbered by element in the order of the structure's list, and are given only where an element's atoms differ by 0.05 e or more.", "A Bader charge is not an oxidation state: in a salt it's usually smaller, and in an alloy it also counts how the atoms share the space.", "Our own script averages the atoms' charges, and gives any maximum of the density on a bond between two like atoms of a non-metal or metalloid to those atoms.", "The remaining notes are on the crystal's structure and ground state.", "In a crystal of molecules, the gap in r²SCAN+rVV10 was typically 35 to 45% narrower than by G₀W₀ in our tests."], "caution": "The crystal's structure or ground state is in some doubt; see the notes after the results.", "structure": {"cell": {"a": 3.888, "b": 8.848, "c": 8.866, "beta": 101.55}, "sites": [["C", "4e", 0.0715, 0.1523, 0.0071], ["C", "4e", 0.1512, 0.1845, 0.521], ["C", "4e", 0.1836, 0.5924, 0.607], ["H", "4e", 0.0151, 0.6234, 0.0725], ["H", "4e", 0.1099, 0.142, 0.6319], ["H", "4e", 0.3402, 0.6637, 0.694], ["H", "4e", 0.4258, 0.1627, 0.5173], ["O", "4e", 0.4962, 0.6099, 0.2777], ["N", "4e", 0.2592, 0.0575, 0.1154]], "relaxed_in": "r²SCAN+rVV10", "starting_structure": "a measured one from the Crystallography Open Database"}, "values": {"mean_charges_e": {"C": 0.3, "H": 0.1, "O": -0.61, "N": -0.67}, "charges_of_unlike_sites_e": {"C1": 0.46, "C2": 0.01, "C3": 0.45, "H1": 0.08, "H2": 0.06, "H3": 0.18, "H4": 0.06}, "mean_basin_volumes_Å3": {"C": 9.0, "H": 5.7, "O": 16.0, "N": 9.1}}, "ground_state": {"method": "r²SCAN+rVV10", "program": "our DFT code", "energy_above_hull_meV_per_atom": 370, "magnetic_order": "none"}, "notes_on_the_results": {"notes": ["The remaining notes are on the crystal's structure and ground state.", "Another structure of this formula, a measured one (COD 7052009) in space group P-1, made of separate C₆H₈O₂N₂ molecules whose atoms are bonded differently, lies 255 meV per atom below the crystal."]}, "run_times": {"this_property": ["Our DFT code, r²SCAN+rVV10 single point with Bader charges (36 atoms, 144 k-points): 15 s on 16 vCPUs (AMD EPYC)."]}}